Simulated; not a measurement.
{"material": "Al0.67Sc0.33N with Zn on 4.17% of the cation sites and O on 4.17% of the anion sites, stress-free", "wanted": "its permittivity, stiffness and piezoelectric constants", "series": ["Wurtzites with 2 Zn on cation sites and 2 O on anion sites, in a cell of 48 formula units, stress-free: the host changes", "Al0.67Sc0.33N with 2 X on cation sites and 2 O on anion sites, in a cell of 48 formula units, stress-free: the element X changes", "Al0.67Sc0.33N with n Zn on cation sites and n O on anion sites, in a cell of 48 formula units, stress-free: the number n changes"], "method": "Plane-wave PAW DFT in our DFT code, at 0 K, in a neutral periodic cell of 48 formula units, Al30Sc16Zn2N46O2, with a smooth cutoff centred at 570 eV (510 in HSE06). Structures were searched with the learned potential PET-MAD, and relaxed on the forces of r²SCAN+rVV10. The cations are in one fixed quasi-random arrangement. Vacancies and guest anions are on the lowest sites that a search of the stress-free phase found. The cell's a and c are relaxed, and it keeps its hexagonal shape. Values in r²SCAN, PBEsol, LDA and HSE06 are each relaxed again in that functional, on its own lattice. Gaps are between the last filled and the first empty level on four k-points that include Γ, after a search for lower electronic states. Optical permittivities and Born charges are by perturbation theory, on k-points that our DFT code refines. The ions' harmonic response, the stiffness and the Berry phases are by finite differences on the k-point (¼, ¼, ¼), and in HSE06 on those four points.", "definitions": "Permittivities are relative and at fixed strain, stiffnesses are at fixed field, and piezoelectric constants are the proper ones. All are those of one domain, with no part from moving walls, hopping defects or a change of phase. Axis 3 is c, from a cation to the anion that it bonds along c, and the tensors are averaged about it. d33f = e33/C33 and e31f = e31 − e33·C13/C33 are a clamped film's, kt² = e33²/(e33² + ε₀·ε33·C33), and the sound speed is the longitudinal one at open circuit. The effective polar frequency is that at which one vibration with all the Born charges' strength would give the ions' part of the permittivity. The shifts are means along axis 3, for a field or a strain along it, and linearity is tested only there. Coordinations are Hoppe's effective ones.", "known_errors": ["Mean errors of r²SCAN+rVV10 against measurements at room temperature, with marks that were set beforehand: undoped wurtzites' stiffness, 5% on 15 values (mark 10%); undoped wurtzites' piezoelectric constants, 17% on 6 values (mark 20%); undoped wurtzites' static permittivity, 8% on 5 values (mark 15%); AlScN's stiffness, 5% on 14 values (mark 10%) and 8% on 6 changes with doping (mark 50%); AlScN's piezoelectric constants e, 10% on 11 values (mark 20%) and 22% on 2 changes with doping (mark 50%); AlScN's piezoelectric constants d, 13% on 7 values (mark 30%); d33 in wurtzite alloys other than AlScN, 57% on 4 values (mark 30%), which misses; their gain in d33, 37% on 6 changes with doping (mark 50%); AlN alloys' coupling, 36% on 7 values (mark 30%) and 65% on 2 changes with doping (mark 50%), which misses; AlN alloys' sound speed, 6% on 5 values (mark 7%) and 20% on 3 changes with doping (mark 50%); AlN alloys' static permittivity, 19% on 8 values (mark 20%); wurtzites' optical permittivity, 12% on 11 values (mark 10%) and 37% on 5 changes with doping (mark 50%), which misses.", "For AlN and its alloys alone, the sizes were off by these amounts: static permittivity −35 to +15% (9 values); constants e −13 to +24% (14 values); constants d −22 to +28% (9 values); coupling −4 to +94% (7 values); stiffness −16 to +14% (19 values); optical permittivity −6 to −3% (3 values).", "Most alloys' measured values are films' or resonators', and laboratories differ by up to about half, so that error may not all be the method's. Strained films, GaN's piezoelectric constants and hosts other than AlN, GaN and ZnO weren't checked against measurements.", "Against denser k-meshes, in three alloys, the semilocal permittivities, stiffnesses and e33 moved by 0.2% at most, and the shears' e by under 2%.", "In 8 polar cells VASP, along our DFT code's patterns of shifts, differed on average by 12.6% in the ions' part of ε33, 1.2% in e33 and 0.3% in C33.", "In 12 nitride alloys, the standard deviation between two or three quasi-random arrangements was 0 to 8% in e33, 1 to 12% in d33f and 0 to 5% in ε33."], "phases": {"wurtzite": {"static_permittivity_33": {"r²SCAN+rVV10": 14.38, "r²SCAN": 14.29, "PBEsol": 15.61, "LDA": 15.44, "HSE06": 14.29}, "static_permittivity_11": {"r²SCAN+rVV10": 9.44, "r²SCAN": 9.49, "PBEsol": 10.02, "LDA": 9.82, "HSE06": 9.25}, "optical_permittivity_33": {"r²SCAN+rVV10": 5.26, "r²SCAN": 5.23, "PBEsol": 5.77, "LDA": 5.72, "HSE06": 4.98}, "optical_permittivity_11": {"r²SCAN+rVV10": 4.97, "r²SCAN": 4.95, "PBEsol": 5.41, "LDA": 5.37, "HSE06": 4.72}, "e33_C_per_m2": {"r²SCAN+rVV10": 2.89, "r²SCAN": 2.77, "PBEsol": 3.08, "LDA": 3.25, "HSE06": 2.91}, "e31_C_per_m2": {"r²SCAN+rVV10": -0.75, "r²SCAN": -0.72, "PBEsol": -0.78, "LDA": -0.83, "HSE06": -0.73}, "e15_C_per_m2": {"r²SCAN+rVV10": -0.24, "r²SCAN": -0.22, "PBEsol": -0.24, "LDA": -0.25, "HSE06": -0.22}, "d33_pm_per_V": {"r²SCAN+rVV10": 28.8, "r²SCAN": 26.2, "PBEsol": 38.5, "LDA": 41.8, "HSE06": 29.5}, "d31_pm_per_V": {"r²SCAN+rVV10": -9.9, "r²SCAN": -9.0, "PBEsol": -13.1, "LDA": -14.2, "HSE06": -10.0}, "d15_pm_per_V": {"r²SCAN+rVV10": -2.3, "r²SCAN": -2.2, "PBEsol": -2.5, "LDA": -2.5, "HSE06": -2.1}, "d33f_pm_per_V": {"r²SCAN+rVV10": 15.12, "r²SCAN": 14.26, "PBEsol": 18.33, "LDA": 18.93, "HSE06": 15.51}, "e31f_C_per_m2": {"r²SCAN+rVV10": -2.75, "r²SCAN": -2.55, "PBEsol": -3.16, "LDA": -3.45, "HSE06": -2.77}, "thickness_coupling_kt2_percent": {"r²SCAN+rVV10": 25.5, "r²SCAN": 23.8, "PBEsol": 29.0, "LDA": 31.1, "HSE06": 26.3}, "C33_GPa": {"r²SCAN+rVV10": 191, "r²SCAN": 194, "PBEsol": 168, "LDA": 172, "HSE06": 188}, "C11_GPa": {"r²SCAN+rVV10": 306, "r²SCAN": 305, "PBEsol": 290, "LDA": 305, "HSE06": 308}, "C12_GPa": {"r²SCAN+rVV10": 155, "r²SCAN": 150, "PBEsol": 152, "LDA": 163, "HSE06": 152}, "C13_GPa": {"r²SCAN+rVV10": 132, "r²SCAN": 129, "PBEsol": 130, "LDA": 139, "HSE06": 131}, "C44_GPa": {"r²SCAN+rVV10": 102, "r²SCAN": 101, "PBEsol": 96, "LDA": 102, "HSE06": 104}, "sound_speed_along_c_km_per_s": {"r²SCAN+rVV10": 8.55, "r²SCAN": 8.54, "PBEsol": 8.22, "LDA": 8.32, "HSE06": 8.53}, "gap_eV": {"r²SCAN+rVV10": 3.38, "r²SCAN": 3.43, "PBEsol": 2.89, "LDA": 2.81, "HSE06": 4.31}, "lattice_constants_A": {"r²SCAN+rVV10": [3.275, 4.96], "r²SCAN": [3.277, 4.983], "PBEsol": [3.283, 4.934], "LDA": [3.26, 4.873], "HSE06": [3.277, 4.961]}, "what_explains_them_in_r²SCAN+rVV10": {"c_over_a": 1.514, "mean_u": 0.3993, "least_and_most_buckling_of_a_column_A": [0.32, 0.61], "volume_per_cation_site_A3": 23.04, "density_g_per_cm3": 3.508, "by_element": {"Al": {"coordination": 4.0, "bond_A": 1.904, "bader_charge_e": 2.49, "born_charge_11_33_e": [2.64, 2.76], "shift_against_N_pm_per_MV_per_cm": 0.31, "shift_against_N_pm_per_percent_of_strain": 1.23}, "Sc": {"coordination": 4.0, "bond_A": 2.073, "bader_charge_e": 1.89, "born_charge_11_33_e": [3.01, 3.34], "shift_against_N_pm_per_MV_per_cm": 0.53, "shift_against_N_pm_per_percent_of_strain": 2.49}, "Zn": {"coordination": 3.9, "bond_A": 2.043, "bader_charge_e": 1.08, "born_charge_11_33_e": [1.86, 1.96], "shift_against_N_pm_per_MV_per_cm": 0.38, "shift_against_N_pm_per_percent_of_strain": 0.91}, "N": {"coordination": 3.8, "bond_A": 1.946, "bader_charge_e": -2.27, "born_charge_11_33_e": [-2.74, -2.94]}, "O": {"coordination": 3.9, "bond_A": 2.033, "bader_charge_e": -1.45, "born_charge_11_33_e": [-2.4, -2.51], "shift_against_N_pm_per_MV_per_cm": 0.15, "shift_against_N_pm_per_percent_of_strain": 0.8}}, "largest_shear_stress_that_the_held_shape_leaves_GPa": 0.5, "vacancies'_and_guest_anions'_sites": [{"what": "O", "bonded_sites": ["Sc", "Sc", "Sc", "Zn"], "nearest_dopant_A": 2.0}, {"what": "O", "bonded_sites": ["Al", "Sc", "Sc", "Sc"], "nearest_dopant_A": 3.1}], "effective_polar_frequency_11_33_per_cm": [605, 453], "ions'_part_of_the_permittivity_33": {"linear": 9.12, "between fields of ±1 MV/cm": 9.11}, "with_the_ions_clamped": {"e33_C_per_m2": -0.48, "C33_GPa": 355}, "ions'_part_of_e33_C_per_m2": {"linear": 3.36, "between strains of ±0.5%": 3.37}}}}, "changes": {"from": "AlN with Sc on 33.3% of the cation sites, stress-free", "the wurtzite phase's static permittivity along c": {"r²SCAN+rVV10": 1.45, "r²SCAN": 1.4, "PBEsol": 1.7, "LDA": 1.68, "HSE06": 1.51, "methods_agree_on_the_sign": "yes"}, "the wurtzite phase's e33, in C/m²": {"r²SCAN+rVV10": 0.37, "r²SCAN": 0.36, "PBEsol": 0.39, "LDA": 0.4, "HSE06": 0.38, "methods_agree_on_the_sign": "yes"}, "the wurtzite phase's d33 with its plane clamped, in pm/V": {"r²SCAN+rVV10": 3.06, "r²SCAN": 2.94, "PBEsol": 3.81, "LDA": 3.64, "HSE06": 3.34, "methods_agree_on_the_sign": "yes"}, "the wurtzite phase's thickness coupling kt², in %": {"r²SCAN+rVV10": 4.5, "r²SCAN": 4.5, "PBEsol": 5.0, "LDA": 4.7, "HSE06": 4.9, "methods_agree_on_the_sign": "yes"}, "the wurtzite phase's C33, in GPa": {"r²SCAN+rVV10": -18, "r²SCAN": -19, "PBEsol": -17, "LDA": -15, "HSE06": -20, "methods_agree_on_the_sign": "yes"}}, "r²SCAN+rVV10_structure_of_the_wurtzite_phase": {"cell_A": [[9.825, 0.0, 0.0], [0.0, 11.345, 0.0], [0.0, 0.0, 9.92]], "fractional_positions": {"Al": "0.9993 0.0103 0.0033; 0.1658 0.2429 0.0022; 0.9978 0.1603 0.2543; 0.9940 0.0065 0.5052; 0.1523 0.2534 0.5021; 0.9945 0.1687 0.7526; 0.1664 0.4114 0.7542; 0.1591 0.9261 0.2563; 0.9892 0.4930 0.5184; 0.9961 0.6693 0.7336; 0.1606 0.9214 0.7517; 0.3333 0.1700 0.2627; 0.5065 0.4076 0.2616; 0.5111 0.2475 0.5015; 0.3398 0.4947 0.0086; 0.5017 0.7474 0.9998; 0.5098 0.9205 0.2593; 0.5137 0.7510 0.5069; 0.5048 0.9127 0.7472; 0.8329 0.2440 0.0037; 0.6694 0.1611 0.2593; 0.6737 0.9982 0.5057; 0.8325 0.2481 0.5040; 0.6753 0.1621 0.7478; 0.6578 0.4982 0.0033; 0.8365 0.9220 0.2581; 0.6774 0.5023 0.5048; 0.8282 0.7517 0.5111; 0.6704 0.6686 0.7534; 0.8394 0.9230 0.7479", "Sc": "0.1587 0.4115 0.2362; 0.9938 0.4933 0.9647; 0.1616 0.7556 0.0005; 0.1591 0.7537 0.4930; 0.3342 0.9989 0.0042; 0.5025 0.2527 0.9994; 0.3363 0.9988 0.4854; 0.3294 0.1652 0.7338; 0.5083 0.4170 0.7377; 0.3400 0.6718 0.2430; 0.3307 0.4930 0.4867; 0.3352 0.6668 0.7452; 0.6699 0.9995 0.9952; 0.8310 0.4129 0.2374; 0.8315 0.7575 0.9890; 0.6704 0.6710 0.2464", "Zn": "0.9937 0.6797 0.2675; 0.8247 0.4069 0.7538", "N": "0.9977 0.0025 0.1955; 0.1649 0.2320 0.1949; 0.9948 0.1666 0.4448; 0.1412 0.4128 0.4444; 0.0012 0.0058 0.6953; 0.1469 0.2559 0.6926; 0.9994 0.1720 0.9458; 0.1799 0.4070 0.9555; 0.1639 0.7647 0.2104; 0.9814 0.6556 0.4725; 0.1484 0.9289 0.4441; 0.0066 0.5022 0.7177; 0.1543 0.7585 0.7091; 0.1539 0.9280 0.9439; 0.3373 0.0030 0.2257; 0.5027 0.2442 0.2132; 0.3303 0.1857 0.4581; 0.5201 0.4102 0.4548; 0.3337 0.9837 0.6989; 0.5164 0.2388 0.6924; 0.3252 0.1697 0.9437; 0.4984 0.4264 0.9469; 0.3449 0.4869 0.2077; 0.5048 0.7687 0.1881; 0.3483 0.6749 0.4580; 0.5209 0.9101 0.4487; 0.3201 0.4911 0.6938; 0.5164 0.7533 0.6964; 0.3384 0.6590 0.9665; 0.5004 0.9027 0.9368; 0.6702 0.0013 0.2069; 0.8334 0.2330 0.1956; 0.6708 0.1613 0.4497; 0.8332 0.4126 0.4527; 0.6702 0.9975 0.6997; 0.8337 0.2381 0.6923; 0.6773 0.1704 0.9378; 0.8156 0.4069 0.9701; 0.6524 0.4941 0.1943; 0.8377 0.7672 0.1931; 0.6717 0.6672 0.4550; 0.8364 0.9164 0.4530; 0.6761 0.5148 0.6924; 0.8327 0.7560 0.7075; 0.6581 0.6593 0.9486; 0.8495 0.9290 0.9363", "O": "0.9968 0.5110 0.1757; 0.9974 0.6683 0.9258"}}, "run_times": ["one phase's search with PET-MAD, and its r²SCAN+rVV10 relaxations in our DFT code, 2 runs (96 atoms): 880 to 2,144 s each on 8 vCPUs (AMD EPYC, Intel Xeon).", "r²SCAN+rVV10 relaxations and responses to fields and strains, for 1 phase, in our DFT code (96 atoms): 932 s on 16 vCPUs (Intel Xeon).", "the phases relaxed again in r²SCAN, in our DFT code, with steps from PET-MAD (96 atoms): 48 s on 8 vCPUs (AMD EPYC).", "r²SCAN relaxations and responses to fields and strains, for 1 phase, in our DFT code (96 atoms): 746 s on 16 vCPUs (AMD EPYC).", "the phases relaxed again in PBEsol, in our DFT code, with steps from PET-MAD (96 atoms): 52 s on 8 vCPUs (AMD EPYC).", "PBEsol relaxations and responses to fields and strains, for 1 phase, in our DFT code (96 atoms): 504 s on 16 vCPUs (Intel Xeon).", "the phases relaxed again in LDA, in our DFT code, with steps from PET-MAD (96 atoms): 69 s on 8 vCPUs (Intel Xeon).", "LDA relaxations and responses to fields and strains, for 1 phase, in our DFT code (96 atoms): 310 s on 16 vCPUs (AMD EPYC).", "HSE06 relaxations and responses to fields and strains, for 1 phase, in our DFT code (96 atoms): 5,267 s on 16 vCPUs (AMD EPYC)."]}